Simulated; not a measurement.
{"formula": "V4ZnAl", "space_group": "P4/mmm", "property": "orbital make-up of the electronic states", "method": {"name": "r²SCAN, with Löwdin's projections of the states", "program": "our DFT code", "known_error": "In our tests on 61 crystals, our DFT code and VASP agreed within 0.05 eV on a centre and 1 point on a share nine times in ten, but another choice of orbitals often changes a share by 10 to 60% of itself, and typically moves a centre by 0.1 eV, or by 0.3 for an early metal's d and 0.7 for a metal's p."}, "notes": ["Our DFT code projects the states on free atoms' orbitals, made orthogonal by Löwdin's method, and our own script averages over energy, so counts and shares are approximate.", "A shell's centre is the mean energy of the middle 80% of its filled states, over all its element's atoms, and its marks are the means around their 10% and 90% points. Its count includes its share of the bonds, so a formally empty shell has one too.", "In our tests against measurement (in arXiv:1505.05245 and arXiv:2007.11150), r²SCAN put the d states of Zn and Cd 1.6 to 3.2 eV too high.", "Energies are from the Fermi level, and states are counted down to −17 eV. A shell may have gaps between its marks, so its centre is a mean and needn't be a level. Weight in a distant band can pull a mark far out, and the centre too.", "Densities of states are of both spins, and are converged to about 5%, except beside narrow peaks and in dips. Those at the Fermi level are averaged over about 0.1 eV, so beside a steep edge they take in its tail.", "The rest of the states lies in shells that aren't named, such as most elements' outer s, or in no orbital, as between the atoms. Most metals' empty p shells aren't projected on, so their neighbours' counts and shares take in part of that weight.", "The remaining notes are on the crystal's structure and ground state.", "r²SCAN can give a metal moments that are too large, or that the real one lacks, and can choose the wrong order."], "structure": {"cell": {"a": 3.097, "c": 8.744}, "sites": [["V", "2g", 0, 0, 0.3193], ["V", "2h", 0.5, 0.5, 0.1688], ["Zn", "1a", 0, 0, 0], ["Al", "1d", 0.5, 0.5, 0.5]], "relaxed_in": "r²SCAN", "starting_structure": "a calculated one from the Alexandria database"}, "values": {"filled_shells": {"V 3d": {"electrons_per_atom": 4.0, "centre_eV": -1.49, "lower_mark_eV": -3.4, "upper_mark_eV": -0.4}, "Zn 3d": {"electrons_per_atom": 9.9, "centre_eV": -7.17, "lower_mark_eV": -7.4, "upper_mark_eV": -7.0}, "Al 3p": {"electrons_per_atom": 2.5, "centre_eV": -2.96, "lower_mark_eV": -6.1, "upper_mark_eV": -0.8}}, "states_at_the_fermi_level_per_eV_per_atom": 0.54, "mean_states_per_eV_per_atom_in_ranges_from_the_fermi_level": {"−1.5 to 0 eV": 1.13, "−0.3 to 0 eV": 0.74, "0 to 0.3 eV": 0.64, "0 to 1.5 eV": 0.91}, "shares_at_the_fermi_level_percent": {"V 3d": 88, "Al 3p": 2, "Zn 3d": 1, "the rest": 9}, "states_at_the_fermi_level_per_eV_per_atom_of_its_element": {"V 3d": 0.71, "Zn 3d": 0.019, "Al 3p": 0.079}}, "ground_state": {"method": "r²SCAN", "program": "our DFT code", "energy_above_hull_meV_per_atom": 124, "magnetic_order": "antiferromagnetic"}, "notes_on_the_results": {"notes": ["Within 1.5 eV of the Fermi level the density of states, per eV and atom and averaged over about 0.1 eV, is highest (1.46) at −0.75 eV. It stays above half of that from −2.38 to −0.12 eV, which reaches beyond those 1.5 eV. Within 1.5 eV of the Fermi level it is lowest (0.54) at the Fermi level."]}, "run_times": {"this_property": ["Our DFT code, r²SCAN single point with density of states (12 atoms, 363 k-points, 1,764-point k-mesh for the density of states, spin-polarised): 24 s on 16 vCPUs (AMD EPYC)."]}}